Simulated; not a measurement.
{"formula": "AgCu2SnF8", "space_group": "C2/m", "property": "shifts of the vibrations at Γ with pressure", "method": {"name": "harmonic modes at Γ, from force constants by displacements in r²SCAN, in cells with 2% less and more volume, with the shape and atoms relaxed, in the same magnetic order", "program": "The DFT code, with our own scripts for the modes and their slopes", "known_error": "In our only test on a metal, Sb, the slope was nearly twice the measured one, while in 14 insulators without moments, half of 62 measured slopes, all under 10 cm⁻¹ per GPa, were met within 0.4."}, "notes": ["A Grüneisen parameter is −d ln ν/d ln V, and a slope is that times the frequency over the bulk modulus, both at zero pressure and 0 K.", "A line whose frequency is imaginary or zero is given no shift.", "Under 50 cm⁻¹ neither a Grüneisen parameter nor a slope counts as a value, since a small error in the forces can change them much.", "In our tests, two codes' Grüneisen parameters differed by up to 0.15 for lines above 170 cm⁻¹, and mostly by up to 0.4 for those from 90 to 150, and none under 90 was compared. For a line near 90 cm⁻¹ that pressure softens fast, they were −5.9 and −4.4.", "In our tests on 20 non-magnetic metals in r²SCAN, 1.5 times the k-points along each axis changed the highest line's Grüneisen parameter by 3% or less in 18, and by 10 and 14% in the other two.", "The cell's angles change too, so the axes' changes needn't add up to the volume's.", "A negative frequency is an imaginary one.", "The k-points can move a metal's low modes far: in our tests a denser mesh raised one by half in one metal, and made a large imaginary one real in another.", "Wavevectors q are in the reciprocal axes of the conventional cell.", "The values leave out spin–orbit coupling.", "The remaining notes are on the crystal's structure and ground state.", "Without a U, r²SCAN can turn an insulating oxide or halide with moments into a metal.", "r²SCAN can give a metal moments that are too large, or that the real one lacks, and can choose the wrong order."], "caution": "Some of these results are doubtful; see the notes after them.", "structure": {"cell": {"a": 7.096, "b": 6.8, "c": 7.127, "beta": 100.57}, "sites": [["Ag", "2a", 0, 0, 0], ["Cu", "4i", 0.4779, 0, 0.7753], ["Sn", "2c", 0, 0, 0.5], ["F", "4i", 0.2853, 0, 0.5341], ["F", "4i", 0.3205, 0, 0.005], ["F", "8j", 0.0176, 0.2029, 0.7016]], "relaxed_in": "r²SCAN", "starting_structure": "a calculated one from the Alexandria database"}, "values": {"highest_mode_slope_cm-1_per_GPa": 1.8, "highest_mode_gruneisen_parameter": 0.15, "least_gruneisen_parameter_of_modes_from_50_cm-1": -0.9, "modes": [{"frequency_cm-1": -3, "symmetry": "Bg", "allowed_in": "Raman", "gruneisen_parameter": null, "slope_cm-1_per_GPa": null, "kinetic_energy_and_motion": "F 97%"}, {"frequency_cm-1": 35, "symmetry": "Bu", "allowed_in": "infrared", "gruneisen_parameter": null, "slope_cm-1_per_GPa": null, "kinetic_energy_and_motion": "Ag 32%, Cu 28%, F 26%"}, {"frequency_cm-1": 38, "symmetry": "Au", "allowed_in": "infrared", "gruneisen_parameter": null, "slope_cm-1_per_GPa": null, "kinetic_energy_and_motion": "Ag 76%"}, {"frequency_cm-1": 92, "symmetry": "Bg", "allowed_in": "Raman", "gruneisen_parameter": -0.6, "slope_cm-1_per_GPa": -1.4, "kinetic_energy_and_motion": "F 71%, Cu 29%"}, {"frequency_cm-1": 95, "symmetry": "Ag", "allowed_in": "Raman", "gruneisen_parameter": -0.9, "slope_cm-1_per_GPa": -2.0, "kinetic_energy_and_motion": "Cu 95%"}, {"frequency_cm-1": 99, "symmetry": "Bu", "allowed_in": "infrared", "gruneisen_parameter": 1.1, "slope_cm-1_per_GPa": 2.6, "kinetic_energy_and_motion": "Ag 46%, Cu 23%, F 21%"}, {"frequency_cm-1": 115, "symmetry": "Au", "allowed_in": "infrared", "gruneisen_parameter": -0.1, "slope_cm-1_per_GPa": -0.3, "kinetic_energy_and_motion": "F 95%"}, {"frequency_cm-1": 123, "symmetry": "Bu", "allowed_in": "infrared", "gruneisen_parameter": 0.6, "slope_cm-1_per_GPa": 1.8, "kinetic_energy_and_motion": "Ag 41%, Cu 35%, F 15%"}, {"frequency_cm-1": 127, "symmetry": "Ag", "allowed_in": "Raman", "gruneisen_parameter": 0.9, "slope_cm-1_per_GPa": 2.8, "kinetic_energy_and_motion": "F 83%, Cu 17%"}, {"frequency_cm-1": 132, "symmetry": "Bg", "allowed_in": "Raman", "gruneisen_parameter": 1.1, "slope_cm-1_per_GPa": 3.5, "kinetic_energy_and_motion": "F 70%, Cu 30%"}, {"frequency_cm-1": 135, "symmetry": "Au", "allowed_in": "infrared", "gruneisen_parameter": -0.3, "slope_cm-1_per_GPa": -0.9, "kinetic_energy_and_motion": "F 91%"}, {"frequency_cm-1": 157, "symmetry": "Bu", "allowed_in": "infrared", "gruneisen_parameter": -0.2, "slope_cm-1_per_GPa": -0.7, "kinetic_energy_and_motion": "F 45%, Sn 25%, Cu 20%"}, {"frequency_cm-1": 166, "symmetry": "Au", "allowed_in": "infrared", "gruneisen_parameter": 2.4, "slope_cm-1_per_GPa": 9.4, "kinetic_energy_and_motion": "Cu 55%, F 43%"}, {"frequency_cm-1": 166, "symmetry": "Ag", "allowed_in": "Raman", "gruneisen_parameter": 0.6, "slope_cm-1_per_GPa": 2.4, "kinetic_energy_and_motion": "F 52%, Cu 48%"}, {"frequency_cm-1": 176, "symmetry": "Bg", "allowed_in": "Raman", "gruneisen_parameter": 3.23, "slope_cm-1_per_GPa": 13.6, "kinetic_energy_and_motion": "F 63%, Cu 37%"}, {"frequency_cm-1": 197, "symmetry": "Bu", "allowed_in": "infrared", "gruneisen_parameter": 0.54, "slope_cm-1_per_GPa": 2.6, "kinetic_energy_and_motion": "F 64%, Sn 22%"}, {"frequency_cm-1": 209, "symmetry": "Au", "allowed_in": "infrared", "gruneisen_parameter": 0.15, "slope_cm-1_per_GPa": 0.8, "kinetic_energy_and_motion": "F 52%, Sn 35%"}, {"frequency_cm-1": 231, "symmetry": "Ag", "allowed_in": "Raman", "gruneisen_parameter": 0.98, "slope_cm-1_per_GPa": 5.5, "kinetic_energy_and_motion": "F 99%; stretches Cu–F"}, {"frequency_cm-1": 236, "symmetry": "Bu", "allowed_in": "infrared", "gruneisen_parameter": 2.44, "slope_cm-1_per_GPa": 13.8, "kinetic_energy_and_motion": "F 78%; stretches Cu–F"}, {"frequency_cm-1": 238, "symmetry": "Au", "allowed_in": "infrared", "gruneisen_parameter": 1.3, "slope_cm-1_per_GPa": 7.4, "kinetic_energy_and_motion": "F 99%"}, {"frequency_cm-1": 251, "symmetry": "Bu", "allowed_in": "infrared", "gruneisen_parameter": 0.73, "slope_cm-1_per_GPa": 4.3, "kinetic_energy_and_motion": "F 79%, Sn 20%"}, {"frequency_cm-1": 256, "symmetry": "Bg", "allowed_in": "Raman", "gruneisen_parameter": 0.3, "slope_cm-1_per_GPa": 1.8, "kinetic_energy_and_motion": "F 100%"}, {"frequency_cm-1": 267, "symmetry": "Ag", "allowed_in": "Raman", "gruneisen_parameter": 0.63, "slope_cm-1_per_GPa": 4.0, "kinetic_energy_and_motion": "F 100%"}, {"frequency_cm-1": 287, "symmetry": "Bu", "allowed_in": "infrared", "gruneisen_parameter": 0.7, "slope_cm-1_per_GPa": 4.8, "kinetic_energy_and_motion": "F 78%; stretches Cu–F"}, {"frequency_cm-1": 308, "symmetry": "Ag", "allowed_in": "Raman", "gruneisen_parameter": 1.01, "slope_cm-1_per_GPa": 7.5, "kinetic_energy_and_motion": "F 80%, Cu 20%; stretches Cu–F"}, {"frequency_cm-1": 398, "symmetry": "Bu", "allowed_in": "infrared", "gruneisen_parameter": 0.27, "slope_cm-1_per_GPa": 2.5, "kinetic_energy_and_motion": "F 72%, Cu 24%; stretches Cu–F"}, {"frequency_cm-1": 431, "symmetry": "Ag", "allowed_in": "Raman", "gruneisen_parameter": 0.57, "slope_cm-1_per_GPa": 5.9, "kinetic_energy_and_motion": "F 92%; stretches Cu–F and Sn–F"}, {"frequency_cm-1": 454, "symmetry": "Ag", "allowed_in": "Raman", "gruneisen_parameter": 0.39, "slope_cm-1_per_GPa": 4.2, "kinetic_energy_and_motion": "F 91%; stretches Cu–F"}, {"frequency_cm-1": 457, "symmetry": "Bg", "allowed_in": "Raman", "gruneisen_parameter": 0.84, "slope_cm-1_per_GPa": 9.2, "kinetic_energy_and_motion": "F 100%; stretches Sn–F and Cu–F"}, {"frequency_cm-1": 511, "symmetry": "Bu", "allowed_in": "infrared", "gruneisen_parameter": 0.23, "slope_cm-1_per_GPa": 2.8, "kinetic_energy_and_motion": "F 82%, Sn 17%; stretches Sn–F"}, {"frequency_cm-1": 525, "symmetry": "Bu", "allowed_in": "infrared", "gruneisen_parameter": 0.3, "slope_cm-1_per_GPa": 3.8, "kinetic_energy_and_motion": "F 81%, Sn 19%; stretches Sn–F"}, {"frequency_cm-1": 526, "symmetry": "Au", "allowed_in": "infrared", "gruneisen_parameter": 0.62, "slope_cm-1_per_GPa": 7.8, "kinetic_energy_and_motion": "F 81%, Sn 19%; stretches Sn–F"}, {"frequency_cm-1": 527, "symmetry": "Ag", "allowed_in": "Raman", "gruneisen_parameter": 0.15, "slope_cm-1_per_GPa": 1.8, "kinetic_energy_and_motion": "F 99%; stretches Sn–F and Cu–F"}], "bulk_modulus_GPa": 42, "percent_change_of_axes_for_1_percent_of_volume": {"a": 0.52, "b": 0.26, "c": 0.23}}, "ground_state": {"method": "r²SCAN", "program": "dft", "energy_above_hull_meV_per_atom": 91, "magnetic_order": "ferromagnetic"}, "notes_on_the_results": {"notes": ["If it's really a metal, free electrons largely hide the infrared lines.", "The lowest frequency is too near zero to tell whether the crystal would distort, since for such a vibration a real one under 45 cm⁻¹ can't be told from an imaginary one.", "Its harmonic spectrum, by frozen waves, leaves it unsettled whether any mode is imaginary. The lowest came out at 8i cm⁻¹ at q = (0, 0, 1/8).", "The remaining notes are on the crystal's structure and ground state.", "The ground state's Fermi level lies about 0.3 eV above a gap of about 0.6 eV, with 1 electron between them for every 12 atoms."]}, "run_times": {"this_property": ["r²SCAN relaxation in a fixed cell, 9 runs (12 atoms, 605 k-points, spin-polarised): from 34 s (2 steps) to 83 s (5 steps) on 16 vCPUs (AMD EPYC), summing to 7.8 min.", "r²SCAN finite-difference Γ-point phonons with their ground state, 3 runs (12 atoms, 605 k-points, spin-polarised): 14 to 39 min each on 16 vCPUs, summing to 84 min.", "Together these used 24 vCPU-hours."]}}